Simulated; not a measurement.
{"formula": "YPdPt2Ga2", "space_group": "P-3m1", "property": "optical response and colour of a metal", "method": {"name": "r²SCAN", "program": "dft", "known_error": "In our tests on 21 metals, its reflectance near 633 nm missed the measured one by 4 percentage points in the median, but by 19 to 28 in copper, TiN and AuAl₂, and in an earlier test by 38 in VN."}, "notes": ["The spectrum is that of independent particles, without local fields or spin–orbit coupling. The free electrons' damping isn't calculated, but taken as 0.1 eV. The transitions between bands are smeared by 0.1 eV, and their lifetimes, which would smooth peaks and dips, are left out.", "A reflectance is a flat surface's at normal incidence, and the colour is that of its mirror reflection in daylight. They and ε are means over polarisations. The film is free-standing and has that mean ε, and the sunlight is AM1.5G. The sphere is far smaller than the wavelength, and a value for a range is a mean over photon energy.", "The lowest plasmon is taken as the first energy at which ε₁ rises through zero with an ε₂ under 2, or under 5 if that zero is sharp. The strongest peak of energy loss can lie far higher. Over 8 eV ε₁ often grazes zero, so the plasmon can be many eV wide, and another zero could have counted. Its energy hasn't been tested against measurement."], "structure": {"cell": {"a": 4.334, "c": 6.422}, "sites": [["Y", "1a", 0, 0, 0], ["Pd", "1b", 0, 0, 0.5], ["Pt", "2d", "1/3", "2/3", 0.2773], ["Ga", "2d", "1/3", "2/3", 0.6869]], "relaxed_in": "r²SCAN", "starting_structure": "a calculated one from the Alexandria database"}, "values": {"unscreened_plasma_energy_of_free_electrons_eV": 5.87, "least_unscreened_plasma_energy_over_polarisations_eV": 4.33, "polarisation_of_plasmon_and_onset": "across c", "lowest_plasmon_eV": 13.81, "interband_onset_eV": null, "reflectance_percent": {"450 nm": 48, "550 nm": 57, "633 nm": 62, "650 nm": 62}, "permittivity_at_633_nm": {"ε1": -5.8, "ε2": 13}, "interband_ε2": {"0.5 eV": 68, "0.75 eV": 55, "1 eV": 37, "1.25 eV": 19, "1.5 eV": 13, "2 eV": 12, "3 eV": 9.6, "5 eV": 7.8}, "plasmonic_quality_−ε1/ε2_at_633_nm": 0.45, "colour_CIELAB": {"L*": 80, "a*": 1, "b*": 8, "C*": 8}, "sunlight_absorbed_by_an_opaque_piece_percent": 34, "daylight_through_a_10_nm_film_percent": 32, "width_of_hyperbolic_range_eV": 0.0, "absorption_of_a_small_sphere_in_water_um2_per_um3": {"400 to 700 nm": 23, "700 to 1350 nm": 4.7}, "mean_interband_ε2_from_800_to_2500_nm": 38}, "ground_state": {"method": "r²SCAN", "program": "dft", "energy_above_hull_meV_per_atom": 0, "magnetic_order": "none"}, "notes_on_the_results": {"notes": ["The free electrons' plasma energy is 5.87 eV (6.5 across c and 4.3 along c). The plasmon is given for light polarised across c, where the crystal conducts best. That polarisation's ε₁ first rises through zero at 3.32 eV, but with an ε₂ of 6.7 that is too damped to count as a plasmon. The lowest zero that is sharp, or has little loss, is the plasmon at 13.81 eV.", "Up to 8 eV, the mean ε₂ of the transitions between bands has a local peak of 71 at 0.6 eV. For light polarised across c, the ε₂ of the transitions between bands is already over 1 at 0.3 eV, the lowest energy that is looked at, so no onset is given. A clear window, in which it stays under 1 just above the plasmon, is looked for only where the plasmon lies under 5 eV.", "At 633 nm, by axis, ε is −10 + 11i across c and 3.1 + 18i along c. Depending on the polarisation, it reflects 68% across c and 49% along c, a contrast of 19 points.", "The absorption of a small sphere of it in water has no strong, clear peak between 0.5 and 5 eV, but rises to 61 μm² per μm³ by 5 eV. The sphere's plasmon needs ε₁ near −3.5 and a small ε₂.", "From 3.33 eV to 4.61 eV, ε₁ is negative for one polarisation and positive for another, and that is the widest of several such stretches. But to count as hyperbolic it has to be larger in size than ε₂ in both, and no such range is 0.05 eV wide. Within that stretch it comes nearest at 3.67 eV, where ε is 2.0 + 7.4i across c and −2.1 + 7.7i along c."]}, "run_times": {"this_property": ["r²SCAN single point with independent-particle optics (6 atoms, 700 k-points, 99 bands, k·p interpolation between the k-points): 74 s on 4 vCPUs (AMD EPYC)."]}}